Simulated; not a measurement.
{"formula": "CsPb2AlCl8", "space_group": "P-1", "property": "orbital make-up of the electronic states", "method": {"name": "r²SCAN+rVV10, with Löwdin's projections of the states", "program": "our DFT code", "known_error": "In our tests on 61 crystals, our DFT code and VASP agreed within 0.05 eV on a centre and 1 point on a share nine times in ten, but another choice of orbitals often changes a share by 10 to 60% of itself, and typically moves a centre by 0.1 eV, or by 0.3 for an early metal's d and 0.7 for a metal's p."}, "notes": ["Our DFT code projects the states on free atoms' orbitals, made orthogonal by Löwdin's method, and our own script averages over energy, so counts and shares are approximate.", "A shell's centre is the mean energy of the middle 80% of its filled states, over all its element's atoms, and its marks are the means around their 10% and 90% points. Its count includes its share of the bonds, so a formally empty shell has one too.", "Energies are from the valence-band top, and states are counted down to −17 eV. A shell may have gaps between its marks, so its centre is a mean and needn't be a level. Weight in a distant band can pull a mark far out, and the centre too.", "The shares of the highest filled and the lowest empty state are means over any states that are degenerate with them. Those within 0.3 eV can differ, since a flatter band nearby can outweigh that state.", "The rest of the states lies in shells that aren't named, such as most elements' outer s, or in no orbital, as between the atoms. Most metals' empty p shells aren't projected on, so their neighbours' counts and shares take in part of that weight.", "The empty d shell of Cs isn't projected on, so the other atoms' shares take in part of that weight.", "These states are calculated without spin–orbit coupling, which would split Cs 5p and Pb 6p.", "The remaining notes are on the crystal's structure and ground state.", "Without spin–orbit coupling, the gap in r²SCAN+rVV10 of a halide of Tl or Pb is typically about 10% too narrow.", "With spin–orbit coupling a gap in r²SCAN+rVV10 is usually too narrow, so it needn't be nearer the real one than the gap without."], "values": {"filled_shells": {"Cs 5p": {"electrons_per_atom": 6.0, "centre_eV": -6.2, "lower_mark_eV": -6.3, "upper_mark_eV": -5.8}, "Pb 6s": {"electrons_per_atom": 2.0, "centre_eV": -5.85, "lower_mark_eV": -7.2, "upper_mark_eV": -0.5}, "Pb 6p": {"electrons_per_atom": 1.2, "centre_eV": null, "lower_mark_eV": null, "upper_mark_eV": -1.4}, "Al 3p": {"electrons_per_atom": 1.6, "centre_eV": null, "lower_mark_eV": null, "upper_mark_eV": -3.0}, "Cl 3p": {"electrons_per_atom": 5.5, "centre_eV": -1.79, "lower_mark_eV": -3.8, "upper_mark_eV": -0.7}}, "shares_within_0.3_eV_of_the_valence_band_top_percent": {"Cl 3p": 81, "Pb 6s": 16, "Pb 6p": 2, "the rest": 1}, "shares_within_0.3_eV_of_the_conduction_band_bottom_percent": {"Pb 6p": 79, "Cl 3p": 10, "the rest": 11}, "shares_of_the_highest_filled_state_percent": {"Cl 3p": 80, "Pb 6s": 19, "Pb 6p": 1}, "shares_of_the_lowest_empty_state_percent": {"Pb 6p": 83, "Cl 3p": 7, "the rest": 10}}, "structure": {"cell": {"a": 6.603, "b": 6.678, "c": 8.195, "alpha": 71.65, "beta": 90.65, "gamma": 91.01}, "sites": [["Cs", "1a", 0, 0, 0], ["Pb", "2i", 0.47, 0.4632, 0.2663], ["Al", "1g", 0, 0.5, 0.5], ["Cl", "2i", 0.027, 0.4347, 0.2334], ["Cl", "2i", 0.2468, 0.7624, 0.4116], ["Cl", "2i", 0.245, 0.2503, 0.6151], ["Cl", "2i", 0.4866, 0.7777, 0.9554]], "relaxed_in": "r²SCAN+rVV10", "starting_structure": "a calculated one from the Alexandria database"}, "ground_state": {"method": "r²SCAN+rVV10", "program": "our DFT code", "energy_above_hull_meV_per_atom": 60, "magnetic_order": "none"}, "notes_on_the_results": {"notes": ["Part of Pb 6p lies far down, among the s bands, which pull its lower mark down to −14.2 eV, and can pull its centre too, which comes out at −4.13 eV, so neither is given as a value.", "Part of Al 3p lies far down, among the s bands, which pull its lower mark down to −14.4 eV, and can pull its centre too, which comes out at −8.60 eV, so neither is given as a value.", "The highest energy at which Cs 5p holds most of the states is −6.07 eV, and the next band begins 0.85 eV above that."]}, "run_times": {"this_property": ["Our DFT code, r²SCAN+rVV10 single point with density of states (12 atoms, 4×4×4 k-mesh, 567-point k-mesh for the density of states): 71 s on 16 vCPUs (Intel Xeon)."]}}